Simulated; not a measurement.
{"formula": "Yb3SbBr3", "space_group": "Pm-3m", "property": "relaxed structure and formation energy", "method": {"name": "r²SCAN+rVV10", "program": "our DFT code", "known_error": "On compounds with a large volume per atom in our tests, it missed measured formation enthalpies by 0.06 eV per atom and volumes by 1.7% on average. Its competing phases and elements may have used any of our builds. Put on one zero, their energies agreed within 0.13 meV per atom in nine of ten, but about one magnetic run in fifty ended in another state."}, "notes": ["A learned potential took the relaxation's first steps, and DFT finished it. No distortion of lower symmetry was looked for, except any that an order of spins or orbitals brings, so the crystal may be unstable against one.", "The hull is built from a list of measured and predicted phases of these elements, in the same method. Most of those were relaxed by a learned potential and then loosely by DFT, which in a few left the potential's cell as it was.", "The formation energy is relative to fcc Yb, rhombohedral Sb and solid Br₂.", "Our list of phases has no other structure of this formula, so none was compared.", "r²SCAN binds trivalent Yb too weakly, by about 0.6 eV for each Yb atom beyond its usual error, and divalent YbCl₂ by 0.4, in our tests against measurement."], "caution": "Some of these results are doubtful; see the notes after them.", "values": {"formation_energy_eV_per_atom": -1.823, "energy_above_hull_meV_per_atom": 17, "cohesive_energy_eV_per_atom": 3.82, "band_gap_eV": 0.0, "states_at_fermi_level_per_eV_per_atom": 0.09, "unenhanced_sommerfeld_coefficient_mJ_per_K2_per_mol_of_atoms": 0.21, "density_g_per_cm3": 6.82, "volume_Å3_per_atom": 30.62, "magnetic_order": "none", "formation_energy_with_spin_orbit_eV_per_atom": -1.785, "band_gap_with_spin_orbit_eV": 0.0, "states_at_fermi_level_with_spin_orbit_per_eV_per_atom": null, "dimensions_of_bonding": 3, "is_polar": false, "nearest_neighbours_Å": {"Yb–Br": 2.99, "Yb–Sb": 2.99}, "neighbours": {"Yb": "2 Sb at 2.99 Å and 4 Br at 2.99 Å", "Sb": "6 Yb at 2.99 Å [octahedron]", "Br": "4 Yb at 2.99 Å"}, "lowest_mixture_of_other_formulas": [{"formula": "YbBr2", "space_group": "P-3m1", "share_of_atoms": 0.571, "formation_energy_eV_per_atom": -2.183, "structure_is_by_analogy": true}, {"formula": "Yb5Sb3Br", "space_group": "P6_3/mcm", "share_of_atoms": 0.429, "formation_energy_eV_per_atom": -1.385, "structure_is_by_analogy": true}], "energy_above_that_mixture_meV_per_atom": 17}, "structure": {"cell": {"a": 5.984}, "sites": [["Yb", "3c", 0, 0.5, 0.5], ["Sb", "1b", 0.5, 0.5, 0.5], ["Br", "3d", 0.5, 0, 0]], "relaxed_in": "r²SCAN+rVV10", "before_relaxation": {"source": "a calculated one from the Open Quantum Materials Database", "space_group": "Pm-3m", "cell": {"a": 6.066}, "sites": [["Yb", "3c", 0, 0.5, 0.5], ["Sb", "1b", 0.5, 0.5, 0.5], ["Br", "3d", 0.5, 0, 0]]}}, "notes_on_the_results": {"notes": ["The values with spin–orbit coupling rest on a further run, with no atom moved. All the others leave it out. In our tests on six compounds, our DFT code and VASP differed by 0.01 eV per atom on average in the coupling's effect on the formation energy. The states vary steeply with energy near the Fermi level, so their average can be far from the density at that level itself.", "The states at the Fermi level are averaged over about 0.1 eV. Its bands overlap so little that this average may be what gives it most of them, so they and the Sommerfeld coefficient are only rough.", "Through its 4 Br, Yb shares corners with 12 Yb (Yb–Br–Yb 90 to 180°). That count leaves out Sb.", "No lower state came from starting with parallel spins.", "Any gap is under 0.05 eV, as the valence and conduction bands touch or nearly do. r²SCAN puts ytterbium's filled 4f states too high, which often closes a gap. In that functional the crystal's electrons nearly fill whole bands, so the real one may well be a semiconductor.", "With spin–orbit coupling it has no gap, as the valence and conduction bands touch. Without it there is none, as they touch."]}, "run_times": {"relaxation_and_ground_state": ["The learned potential PET-MAD, first guess at the structure, which DFT may not use (7 atoms): 9 s on 4 vCPUs (AMD EPYC).", "Our DFT code, r²SCAN+rVV10 single point, 4 runs (7 atoms): from 10 s (256 k-points, light settings) to 17 s (54 k-points, spin-polarised) on 4 vCPUs (Intel Xeon), summing to 55 s.", "Our DFT code, r²SCAN+rVV10 relaxation, 2 runs (7 atoms): 13 s (256 k-points, 2 steps) and 16 s (5×5×5 k-mesh, 5 steps) on 4 vCPUs (Intel Xeon).", "Our DFT code, r²SCAN+rVV10 single point (7 atoms, 256 k-points, spin-polarised, light settings): 38 s on 4 vCPUs (Intel Xeon).", "Our DFT code, r²SCAN+rVV10 single point with band energies, 3 runs (7 atoms, 256 k-points): from 12 s (bands at 15 k-points) to 22 s (bands at 72 k-points) on 4 vCPUs (Intel Xeon), summing to 48 s.", "Our DFT code, r²SCAN+rVV10 single point with band energies (7 atoms, 256 k-points, bands at 141 k-points): 13 s on 16 vCPUs (Intel Xeon).", "Our DFT code, r²SCAN+rVV10 single point with density of states (7 atoms, 5×5×5 k-mesh, 10×10×10 k-mesh for the density of states): 28 s on 4 vCPUs (Intel Xeon).", "Our DFT code, r²SCAN+rVV10+SOC single point with density of states (7 atoms, 5×5×5 k-mesh, 10×10×10 k-mesh for the density of states): 14 s on 16 vCPUs (Intel Xeon).", "Our DFT code, r²SCAN+rVV10+SOC single point with band energies (7 atoms, 5×5×5 k-mesh, bands at 11 k-points): 8 s on 16 vCPUs (Intel Xeon).", "Together these used 23 vCPU-minutes."]}}